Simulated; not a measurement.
{"formula": "Fe4O3F5", "space_group": "Cmcm", "property": "band gap", "method": {"name": "HSE06, without phonons or spin–orbit coupling", "program": "dft", "known_error": "In our tests on 44 magnetic insulators of 3d metals, HSE06 missed the measured gap, mostly an edge of absorption, by 0.7 eV on average, and was usually too wide."}, "notes": ["The least direct gap is taken within one spin.", "Coordinates of k are in the reciprocal axes of the conventional cell.", "The remaining notes are on the crystal's structure and ground state.", "r²SCAN+U can choose the wrong magnetic order, or give one to a crystal that really has none."], "values": {"band_gap_eV": 1.57, "gap_type": "indirect", "valence_top_at": "zone-boundary point k = (1, 0, 0)", "conduction_bottom_at": "zone-boundary point k = (0.5, 0.5, 0)", "least_direct_gap_eV": 1.61, "least_direct_gap_at": "zone-boundary point k = (0.5, 0.5, 0)", "sizes_of_the_largest_moments_within_atomic_spheres_μB": {"Fe": 3.97, "O": 0.19}}, "structure": {"cell": {"a": 6.929, "b": 6.402, "c": 12.182}, "sites": [["Fe", "4a", 0, 0, 0], ["Fe", "4c", 0, 0.0298, 0.25], ["Fe", "8f", 0, 0.4894, 0.1183], ["O", "4c", 0, 0.3257, 0.25], ["O", "8f", 0, 0.296, 0.5026], ["F", "4c", 0, 0.7162, 0.25], ["F", "16h", 0.2037, 0.005, 0.1201]], "relaxed_in": "r²SCAN+U (U = 2.5 eV on Fe)", "starting_structure": "a calculated one from the Materials Project"}, "ground_state": {"method": "r²SCAN+U", "program": "dft", "energy_above_hull_meV_per_atom": 38, "band_gap_eV": 1.06, "magnetic_order": "ferrimagnetic"}, "notes_on_the_results": {"notes": ["Both edges belong to the majority spin."]}, "run_times": {"this_property": ["HSE06 single point with band energies (24 atoms, 30 k-points, bands at 6 k-points, spin-polarised): 67 s on 16 vCPUs (Intel Xeon)."]}}